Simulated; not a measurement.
{"material": "amorphous SiO₂/largely crystalline HfO₂ with an oxide layer of Zr", "family": "dipole layers between amorphous silica and largely crystalline hafnia", "design": {"dopant": "Zr", "codopant": null, "share": 50}, "added_cations_1e14_per_cm2": {"Zr": 7.26}, "method": "Learned potentials made this structure. NEP89 quenched the two films, and PET-MAD relaxed them, and then, with every mass set to 25 u, melted the middle of the stack at 5000 K, held it at 3200 K for 4.5 ps, cooled it to 1400 K in 9 ps and then to 100 K, and relaxed it. r²SCAN at 500 eV (PAW, Γ point, dipole correction) then relaxed it for up to 12 steps, towards 0.12 eV/Å. Atoms tagged 0 stayed where the potentials put them, and those tagged 2 moved as one body. The undoped stacks' and crystalline oxides' values were calculated beforehand in the DFT code, with the same PAW files. A threshold shift is the vacuum step of a blank, which is the same stack with a layer of HfO₂, less this stack's.", "check_against_measurements": "This method missed its check: for six elements, differences between mean shifts were 0.32 V off, where 0.25 was allowed and predicting no change gives 0.44. That supports a large change's direction, and not its size. The other quantities are unchecked. No measured shift was compared for Zr.", "limits": "There is no silicon channel, gate metal or fixed charge, and the layer was put at the interface by hand. The potentials have no explicit long-range electrostatics. PET-MAD's energies favour large dipoles more than r²SCAN's do, so it probably exaggerates differences between layers. The slab's free faces can set its gap. The melt's height is fixed by an assumed volume for each oxide, which the added thickness mostly repeats.", "note": "This is one small glass. Its step scatters from glass to glass by 0.6 to 1.2 V, depending on the layer, so only the mean of many is a prediction. A state's shares are as the DFT code divides it among the atoms, and another division would give other shares.", "zero_of_the_shifts": "The blank only adds HfO₂ to HfO₂, which should shift nothing, yet its vacuum step lies 0.26 ± 0.05 V from that of the stack with no layer, for an unknown cause. So the zero of these shifts is unsure by about that much, and those from the blank were mostly more negative than the measured ones. This layer's mean shift is negative from the blank and positive from the stack with no layer, so the calculation doesn't show which way it moves a threshold.", "threshold_shift_of_all_cells_V": {"mean": -0.075, "standard_error": 0.065, "cells": 125, "mean_from_the_stack_with_no_layer": 0.199}, "r2SCAN": {"vacuum_step_hafnia_less_silica_eV": -1.444, "slab_gap_eV": 4.45, "highest_filled_state_shares": {"O": 0.96, "Si": 0.01, "Hf": 0.01, "Zr": 0.02}, "lowest_empty_state_shares": {"O": 0.41, "Si": 0.0, "Hf": 0.5, "Zr": 0.09}, "threshold_shift_V": -0.411, "largest_force_left_eV_per_angstrom": 0.111, "dopants": {"Zr": {"effective_coordination_number": 4.8, "oxygen_bond_angstrom": 2.05, "share_of_its_oxygens_on_Si": 0.38, "share_of_its_oxygens_on_Hf": 0.5}}, "Si_O_Si_bridges": 42, "oxygens_on_one_Si": 12, "O_O_bonds": 0}, "structure_from_the_learned_potentials": {"cell_angstrom": [10.5, 10.5, 29.0], "elements": "O O O O O O O O O O Si O O Si O Si O Si Si Si O O Si O Si Si O O O O O O O O O Si Si Si Si O O O O Si Si Si Si O O O O O O Si O Si Si Si O Si Si O O O Si O O O O O O O Hf O O Hf O O O Hf Hf O Hf O Hf Hf Hf Hf O Hf O O Hf O O O Hf Hf Hf O O O O O O O O O O O O Hf Hf O Hf Hf O O O Hf O O Hf O O O O O Hf O O O O O O Hf O O Hf O O O O Hf Zr O O O O O Zr O O Zr O O O O O Zr Zr Zr O Zr Zr O O O", "tags": "000000101001100110010111001110000001011111110011010100101011101010111111111211222211112211212122112222211112221211221211111121212122122122112222111111111111111111111111", "positions_angstrom": [[5.554, 1.892, 6.108], [6.562, 4.452, 5.6], [10.26, 9.547, 7.545], [0.335, 1.472, 8.664], [4.855, 10.169, 7.472], [3.696, 0.195, 5.132], [8.767, 5.906, 11.84], [0.95, 10.071, 5.218], [5.1, 1.884, 11.156], [6.982, 8.707, 7.573], [5.445, 3.518, 6.402], [0.174, 7.026, 13.137], [3.075, 1.634, 9.344], [2.313, 3.588, 6.036], [0.058, 5.784, 7.811], [4.26, 6.523, 9.489], [1.852, 5.275, 12.416], [0.138, 5.9, 6.196], [1.889, 1.726, 8.268], [6.59, 10.024, 13.339], [4.656, 7.613, 8.378], [2.696, 6.082, 9.092], [1.426, 6.16, 13.684], [7.682, 3.812, 9.837], [2.177, 0.62, 5.592], [10.296, 10.442, 8.874], [6.699, 7.342, 11.585], [4.837, 9.767, 19.874], [6.423, 4.713, 12.255], [8.821, 9.131, 5.515], [3.919, 3.954, 5.944], [5.776, 3.847, 7.992], [0.394, 7.495, 5.847], [2.238, 0.575, 7.2], [6.264, 9.827, 5.332], [3.513, 1.894, 10.881], [7.304, 8.705, 5.96], [0.666, 3.594, 15.189], [1.049, 5.79, 9.206], [9.283, 8.457, 11.486], [8.892, 10.4, 9.701], [5.632, 5.597, 9.589], [1.696, 9.102, 12.476], [1.526, 3.993, 11.458], [7.601, 5.665, 6.042], [6.919, 4.729, 8.796], [8.947, 9.993, 11.282], [10.293, 0.336, 11.83], [7.612, 5.646, 7.665], [4.189, 7.38, 10.902], [9.173, 5.46, 5.596], [9.642, 3.237, 14.924], [2.057, 3.175, 7.583], [10.387, 9.056, 6.003], [0.988, 9.819, 9.874], [5.102, 0.3, 5.988], [5.471, 8.33, 11.255], [5.566, 8.991, 8.338], [0.988, 4.364, 9.965], [1.352, 10.23, 11.411], [7.25, 6.085, 12.454], [7.103, 7.134, 5.505], [5.332, 9.257, 12.594], [1.957, 2.213, 5.169], [9.943, 7.004, 11.653], [1.336, 4.87, 5.686], [5.791, 9.279, 9.938], [7.619, 10.377, 12.089], [2.529, 0.816, 11.636], [0.344, 6.792, 10.31], [2.996, 3.352, 11.33], [8.228, 2.331, 12.583], [4.917, 3.008, 18.454], [1.413, 4.524, 19.917], [8.284, 6.98, 20.206], [1.324, 7.289, 22.336], [6.584, 7.042, 18.174], [6.595, 4.19, 18.151], [8.324, 5.923, 23.812], [10.074, 4.624, 23.44], [4.826, 2.039, 22.339], [4.826, 5.92, 23.808], [10.109, 5.663, 19.753], [8.311, 1.781, 20.227], [1.196, 3.021, 18.607], [8.316, 8.227, 18.594], [6.572, 9.872, 23.438], [6.577, 4.627, 23.439], [10.057, 1.791, 18.339], [6.615, 0.371, 19.784], [6.573, 8.4, 22.046], [8.289, 4.506, 20.034], [1.323, 2.038, 22.34], [1.42, 7.046, 20.138], [1.323, 8.729, 23.861], [8.322, 0.67, 23.815], [4.857, 8.422, 18.314], [10.037, 0.364, 19.749], [10.072, 9.874, 23.439], [3.075, 3.149, 22.054], [10.074, 3.15, 22.053], [8.321, 8.729, 23.858], [4.828, 3.48, 23.865], [2.903, 1.782, 18.144], [4.804, 1.78, 20.101], [2.883, 6.918, 17.919], [1.355, 3.191, 16.599], [4.821, 0.67, 23.811], [10.074, 8.399, 22.049], [3.074, 8.401, 22.049], [4.929, 1.915, 16.564], [8.324, 7.288, 22.333], [3.113, 5.708, 19.659], [1.258, 9.744, 19.788], [4.823, 7.288, 22.334], [3.075, 4.624, 23.441], [1.335, 1.732, 20.226], [1.325, 5.919, 23.809], [3.09, 9.464, 18.12], [6.529, 5.626, 19.696], [9.871, 9.615, 18.012], [4.75, 7.066, 20.024], [1.285, 8.321, 18.287], [5.34, 9.014, 16.249], [8.325, 3.481, 23.865], [6.665, 9.595, 18.168], [10.071, 5.871, 21.853], [4.821, 4.5, 19.966], [8.324, 2.037, 22.34], [6.699, 1.671, 18.232], [1.324, 3.478, 23.868], [3.067, 0.622, 21.854], [8.34, 9.717, 20.058], [3.074, 5.873, 21.854], [10.07, 0.622, 21.855], [3.041, 0.361, 19.671], [4.824, 8.728, 23.862], [6.571, 0.622, 21.854], [6.258, 0.408, 16.248], [3.341, 4.386, 17.942], [1.321, 0.669, 23.813], [6.576, 5.872, 21.851], [6.577, 3.151, 22.051], [3.073, 9.875, 23.439], [6.796, 2.989, 11.472], [10.088, 7.086, 18.362], [7.425, 9.126, 14.429], [7.195, 6.427, 14.024], [1.063, 5.174, 14.976], [3.634, 3.9, 15.217], [10.0, 1.919, 13.367], [8.23, 0.639, 16.195], [0.919, 8.67, 16.218], [9.431, 9.632, 15.915], [0.051, 10.46, 14.424], [2.992, 0.214, 15.056], [10.014, 4.28, 18.231], [2.524, 7.09, 14.456], [0.367, 3.071, 12.044], [8.345, 3.084, 18.609], [3.034, 2.078, 15.809], [6.645, 7.483, 15.59], [1.483, 2.495, 14.297], [1.849, 9.274, 14.497], [3.305, 5.589, 16.115], [5.033, 6.337, 16.058], [6.06, 0.742, 14.242], [8.391, 7.962, 16.496]]}, "structure_after_r2SCAN": {"cell_angstrom": [10.5, 10.5, 29.0], "elements": "O O O O O O O O O O Si O O Si O Si O Si Si Si O O Si O Si Si O O O O O O O O O Si Si Si Si O O O O Si Si Si Si O O O O O O Si O Si Si Si O Si Si O O O Si O O O O O O O Hf O O Hf O O O Hf Hf O Hf O Hf Hf Hf Hf O Hf O O Hf O O O Hf Hf Hf O O O O O O O O O O O O Hf Hf O Hf Hf O O O Hf O O Hf O O O O O Hf O O O O O O Hf O O Hf O O O O Hf Zr O O O O O Zr O O Zr O O O O O Zr Zr Zr O Zr Zr O O O", "tags": "000000101001100110010111001110000001011111110011010100101011101010111111111211222211112211212122112222211112221211221211111121212122122122112222111111111111111111111111", "positions_angstrom": [[5.554, 1.892, 6.108], [6.562, 4.452, 5.6], [10.26, 9.547, 7.545], [0.335, 1.472, 8.664], [4.855, 10.169, 7.472], [3.696, 0.195, 5.132], [8.719, 5.906, 11.784], [0.95, 10.071, 5.218], [5.038, 1.884, 11.182], [6.982, 8.707, 7.573], [5.445, 3.518, 6.402], [0.087, 7.096, 13.06], [3.06, 1.643, 9.357], [2.313, 3.588, 6.036], [0.058, 5.784, 7.811], [4.25, 6.52, 9.48], [1.765, 5.313, 12.372], [0.138, 5.9, 6.196], [1.889, 1.726, 8.268], [6.54, 10.073, 13.255], [4.656, 7.613, 8.378], [2.686, 6.09, 9.077], [1.339, 6.244, 13.603], [7.653, 3.807, 9.858], [2.177, 0.62, 5.592], [10.296, 10.442, 8.874], [6.648, 7.339, 11.61], [4.801, 9.986, 19.736], [6.38, 4.724, 12.292], [8.821, 9.131, 5.515], [3.919, 3.954, 5.944], [5.776, 3.847, 7.992], [0.394, 7.495, 5.847], [2.238, 0.575, 7.2], [6.264, 9.827, 5.332], [3.455, 1.906, 10.9], [7.304, 8.705, 5.96], [0.584, 3.709, 15.097], [1.042, 5.801, 9.186], [9.191, 8.471, 11.392], [8.863, 10.43, 9.641], [5.623, 5.592, 9.587], [1.648, 9.11, 12.448], [1.468, 4.011, 11.432], [7.601, 5.665, 6.042], [6.919, 4.729, 8.796], [8.881, 10.014, 11.212], [10.228, 0.334, 11.785], [7.612, 5.646, 7.665], [4.158, 7.378, 10.89], [9.173, 5.46, 5.596], [9.567, 3.316, 14.848], [2.057, 3.175, 7.583], [10.387, 9.056, 6.003], [0.968, 9.799, 9.863], [5.102, 0.3, 5.988], [5.435, 8.325, 11.243], [5.566, 8.991, 8.338], [0.987, 4.373, 9.924], [1.289, 10.238, 11.395], [7.23, 6.089, 12.462], [7.103, 7.134, 5.505], [5.277, 9.278, 12.561], [1.957, 2.213, 5.169], [9.868, 7.028, 11.578], [1.336, 4.87, 5.686], [5.79, 9.27, 9.936], [7.544, 10.42, 11.99], [2.444, 0.84, 11.636], [0.308, 6.796, 10.275], [2.935, 3.356, 11.366], [8.158, 2.329, 12.588], [4.881, 3.216, 18.315], [1.373, 4.739, 19.806], [8.222, 7.187, 20.072], [1.282, 7.506, 22.197], [6.536, 7.238, 18.022], [6.55, 4.404, 18.018], [8.282, 6.14, 23.673], [10.033, 4.841, 23.302], [4.785, 2.257, 22.2], [4.785, 6.138, 23.669], [10.066, 5.861, 19.625], [8.266, 2.002, 20.086], [1.17, 3.232, 18.494], [8.272, 8.44, 18.479], [6.531, 10.09, 23.299], [6.535, 4.844, 23.3], [10.02, 2.002, 18.206], [6.578, 0.593, 19.649], [6.531, 8.617, 21.907], [8.247, 4.715, 19.889], [1.282, 2.255, 22.201], [1.394, 7.261, 20.004], [1.281, 8.946, 23.722], [8.28, 0.888, 23.676], [4.803, 8.622, 18.197], [9.993, 0.577, 19.607], [10.03, 10.092, 23.3], [3.033, 3.367, 21.915], [10.033, 3.367, 21.914], [8.279, 8.947, 23.719], [4.786, 3.697, 23.726], [2.86, 1.963, 18.012], [4.773, 1.997, 19.958], [2.865, 7.117, 17.797], [1.295, 3.314, 16.492], [4.779, 0.888, 23.672], [10.033, 8.617, 21.91], [3.032, 8.618, 21.91], [4.883, 2.077, 16.444], [8.282, 7.505, 22.194], [3.072, 5.906, 19.535], [1.21, 9.958, 19.661], [4.782, 7.506, 22.195], [3.034, 4.841, 23.302], [1.296, 1.941, 20.094], [1.283, 6.136, 23.67], [3.045, 9.666, 18.007], [6.487, 5.829, 19.557], [9.832, 9.817, 17.888], [4.718, 7.275, 19.897], [1.25, 8.51, 18.186], [5.318, 9.159, 16.143], [8.283, 3.698, 23.726], [6.627, 9.805, 18.049], [10.03, 6.088, 21.714], [4.785, 4.706, 19.833], [8.283, 2.255, 22.201], [6.677, 1.882, 18.082], [1.282, 3.695, 23.729], [3.025, 0.839, 21.715], [8.299, 9.932, 19.938], [3.032, 6.09, 21.715], [10.028, 0.839, 21.716], [2.995, 0.565, 19.54], [4.782, 8.946, 23.723], [6.53, 0.84, 21.715], [6.219, 0.573, 16.152], [3.259, 4.557, 17.848], [1.279, 0.887, 23.674], [6.534, 6.09, 21.712], [6.535, 3.368, 21.912], [3.031, 10.093, 23.3], [6.731, 3.005, 11.486], [10.044, 7.298, 18.268], [7.422, 9.181, 14.306], [7.24, 6.456, 14.029], [0.959, 5.289, 14.903], [3.562, 4.056, 15.114], [9.953, 1.965, 13.321], [8.19, 0.766, 16.025], [0.876, 8.776, 16.125], [9.39, 9.753, 15.794], [0.066, 10.57, 14.348], [2.951, 0.347, 14.99], [9.993, 4.491, 18.109], [2.452, 7.166, 14.369], [0.27, 3.096, 11.957], [8.312, 3.294, 18.46], [2.977, 2.222, 15.701], [6.626, 7.583, 15.53], [1.416, 2.621, 14.202], [1.848, 9.37, 14.444], [3.244, 5.748, 15.996], [4.982, 6.462, 15.919], [6.009, 0.801, 14.145], [8.374, 8.104, 16.414]]}, "run_times": ["melt and quench of 2 cells with the learned potential PET-MAD, 64 runs (168 atoms): 2,068 to 5,684 s each on 4 vCPUs (AMD EPYC, Intel Xeon).", "r²SCAN relaxation, 127 runs (168 atoms): 86 to 1,013 s each on 16 vCPUs (AMD EPYC, Intel Xeon).", "HSE06 single point, 4 runs (168 atoms): 453 to 601 s each on 16 vCPUs (AMD EPYC)."]}